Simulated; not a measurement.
{"formula": "SrHfWO6", "space_group": "P-31c", "property": "phonon spectrum", "method": {"name": "harmonic phonons by finite displacements in r²SCAN", "program": "The DFT code for the forces and phonopy 4.13 for the interpolation, with our own scripts for the force constants and sums", "known_error": "In our tests of r²SCAN on insulators without moments, the highest optical frequency at Γ, without any longitudinal shift, was typically 1.3% from the measured one (91 crystals) and the entropy at 298 K 1.2% (62), with nine in ten within about 6 and 4%, but one soft polar mode was 30% too low."}, "notes": ["The force constants are from frozen waves at 4 distinct wavevectors, on a superlattice that is at least 10 Å across.", "The LO–TO splitting is from Born charges and ε∞ found by perturbation theory with r²SCAN.", "The sums over the modes are given whether or not the crystal survives to each temperature, and leave out anharmonicity and thermal expansion.", "An instability between the calculated wavevectors could be missed, as could a weak one to a uniform strain.", "The Debye temperature is that of a Debye spectrum with the same mean frequency, and can lie far from the usual one, which rests on the sound waves.", "The dispersion's lines are in the reciprocal axes of the conventional cell, and run from Γ up to the wave that doubles the primitive cell. A point with * is interpolated, which is least sure for the lowest branches, and can make a real mode imaginary. At ζ = 0 the longitudinal modes have their shift for that direction.", "The values leave out spin–orbit coupling.", "The remaining notes are on the crystal's structure and ground state.", "In a wide-gap oxide of Ti, V, Nb, Ta, Mo or W, the gap in r²SCAN is typically 0 to 15% below the measured edge of absorption, by our tests."], "values": {"has_imaginary_modes": false, "highest_frequency_cm-1": 796, "optical_frequencies_at_gamma_cm-1": [46, 49, 54, 54, 77, 106, 106, 121, 121, 125, 168, 168, 177, 189, 189, 229, 229, 233, 233, 233, 247, 261, 284, 289, 289, 295, 295, 426, 426, 442, 442, 481, 484, 490, 490, 490, 490, 547, 561, 561, 570, 570, 630, 630, 642, 642, 670, 671, 681, 790, 791], "frequencies_at_zone_boundary_cm-1": {"M": [32, 46, 49, 66, 81, 87, 90, 101, 109, 119, 122, 135, 148, 160, 163, 165, 179, 188, 198, 218, 218, 225, 239, 243, 249, 256, 285, 294, 351, 361, 436, 438, 453, 460, 467, 484, 510, 520, 538, 539, 555, 564, 584, 587, 599, 608, 640, 645, 662, 667, 701, 707, 790, 791], "A": [36, 36, 36, 36, 48, 48, 54, 54, 115, 115, 115, 115, 174, 174, 179, 179, 179, 179, 231, 231, 231, 231, 237, 237, 276, 276, 292, 292, 292, 292, 434, 434, 434, 434, 486, 486, 490, 490, 490, 490, 565, 565, 565, 565, 636, 636, 636, 636, 670, 670, 682, 682, 791, 791], "L": [48, 48, 55, 55, 75, 75, 106, 106, 110, 110, 127, 127, 155, 155, 163, 163, 180, 180, 211, 211, 222, 222, 242, 242, 250, 250, 290, 290, 356, 356, 438, 438, 455, 455, 477, 477, 514, 514, 536, 536, 564, 564, 577, 577, 609, 609, 643, 643, 664, 664, 703, 703, 791, 791]}, "dispersion_cm-1": {"(ζ, 0, 0)": {"ζ = 0": [0, 0, 0, 46, 49, 54, 54, 77, 106, 107, 121, 125, 128, 168, 168, 177, 189, 189, 229, 233, 233, 233, 242, 247, 261, 284, 289, 295, 295, 345, 426, 442, 442, 481, 483, 484, 490, 490, 490, 547, 557, 561, 570, 570, 618, 630, 642, 642, 669, 671, 681, 725, 790, 791], "ζ = 1/4*": [34, 37, 45, 56, 65, 76, 88, 103, 109, 109, 111, 115, 126, 155, 166, 176, 180, 193, 220, 223, 228, 234, 242, 251, 251, 268, 283, 291, 348, 350, 429, 441, 455, 460, 468, 484, 509, 517, 530, 539, 552, 560, 569, 577, 606, 615, 641, 645, 667, 674, 681, 720, 789, 794], "ζ = 1/2": [32, 46, 49, 66, 81, 87, 90, 101, 109, 119, 122, 135, 148, 160, 163, 165, 179, 188, 198, 218, 218, 225, 239, 243, 249, 256, 285, 294, 351, 361, 436, 438, 453, 460, 467, 484, 510, 520, 538, 539, 555, 564, 584, 587, 599, 608, 640, 645, 662, 667, 701, 707, 790, 791]}, "(ζ, ζ, 0)": {"ζ = 0": [0, 0, 0, 46, 49, 54, 54, 77, 106, 107, 121, 125, 128, 168, 168, 177, 189, 189, 229, 233, 233, 233, 242, 247, 261, 284, 289, 295, 295, 345, 426, 442, 442, 481, 483, 484, 490, 490, 490, 547, 557, 561, 570, 570, 618, 630, 642, 642, 669, 671, 681, 725, 790, 791], "ζ = 1/3*": [59, 59, 77, 77, 82, 83, 90, 90, 108, 108, 127, 133, 166, 166, 167, 173, 173, 173, 208, 208, 225, 225, 252, 255, 258, 258, 287, 287, 348, 357, 431, 437, 446, 446, 476, 492, 509, 509, 525, 525, 564, 575, 575, 582, 600, 600, 649, 649, 662, 664, 706, 706, 793, 793], "ζ = 1/2": [32, 46, 49, 66, 81, 87, 90, 101, 109, 119, 122, 135, 148, 160, 163, 165, 179, 188, 198, 218, 218, 225, 239, 243, 249, 256, 285, 294, 351, 361, 436, 438, 453, 460, 467, 484, 510, 520, 538, 539, 555, 564, 584, 587, 599, 608, 640, 645, 662, 667, 701, 707, 790, 791]}, "(0, 0, ζ)": {"ζ = 0": [0, 0, 0, 46, 52, 54, 54, 77, 106, 106, 121, 121, 168, 168, 169, 177, 189, 189, 229, 229, 233, 233, 234, 247, 261, 284, 289, 289, 295, 295, 426, 426, 442, 442, 484, 488, 490, 490, 490, 490, 561, 561, 570, 570, 630, 630, 642, 642, 669, 671, 681, 683, 790, 791], "ζ = 1/4*": [19, 19, 29, 47, 49, 49, 51, 71, 109, 109, 120, 120, 171, 171, 171, 176, 186, 186, 230, 230, 233, 233, 235, 242, 267, 282, 290, 290, 294, 294, 428, 428, 440, 440, 484, 488, 490, 490, 490, 490, 562, 562, 568, 568, 632, 632, 640, 640, 670, 671, 681, 682, 790, 791], "ζ = 1/2": [36, 36, 36, 36, 48, 48, 54, 54, 115, 115, 115, 115, 174, 174, 179, 179, 179, 179, 231, 231, 231, 231, 237, 237, 276, 276, 292, 292, 292, 292, 434, 434, 434, 434, 486, 486, 490, 490, 490, 490, 565, 565, 565, 565, 636, 636, 636, 636, 670, 670, 682, 682, 791, 791]}}, "density_of_states": {"bin_width_cm-1": 40, "percent_of_modes": [1, 9, 10, 5, 8, 7, 7, 4, 4, 0, 3, 6, 6, 5, 6, 4, 7, 4, 0, 4]}, "mean_frequency_cm-1": 354, "mean_frequency_by_element_cm-1": {"Sr": 121, "Hf": 151, "W": 185, "O": 454}, "debye_temperature_of_the_mean_frequency_K": 678, "widest_gap_cm-1": 65, "branch_groups": [{"branches": 30, "range_cm-1": [0, 361], "kinetic_energy_percent": {"O": 43, "Sr": 20, "Hf": 19, "W": 18}}, {"branches": 22, "range_cm-1": [426, 725], "kinetic_energy_percent": {"O": 96}}, {"branches": 2, "range_cm-1": [788, 796], "kinetic_energy_percent": {"O": 100}}], "zero_point_energy_meV_per_atom": 65.7, "vibrational_free_energy_meV_per_atom": {"50 K": 65, "100 K": 63, "200 K": 51, "298 K": 32, "600 K": -62, "1000 K": -242}, "vibrational_entropy_J_per_K_mol_atoms": {"50 K": 2.5, "100 K": 6.9, "200 K": 15.2, "298 K": 22.0, "600 K": 36.9, "1000 K": 49.0}, "isochoric_heat_capacity_J_per_K_mol_atoms": {"50 K": 4.3, "100 K": 8.9, "200 K": 15.2, "298 K": 19.0, "600 K": 23.0, "1000 K": 24.2}, "isochoric_specific_heat_at_298_K_J_per_g_K": 0.313, "mean_on_site_force_constant_N_per_m": {"Sr": 90, "Hf": 386, "W": 624, "O": 230}, "rms_displacement_along_one_axis_at_298_K_Å": {"Sr": 0.097, "Hf": 0.086, "W": 0.078, "O": 0.097}, "rms_displacement_along_one_axis_at_0_K_Å": {"Sr": 0.043, "Hf": 0.032, "W": 0.03, "O": 0.057}, "rms_displacement_by_axis_at_298_K_Å": {"Sr": {"c": 0.079, "perpendicular to c": 0.104}, "Hf": {"c": 0.106, "perpendicular to c": 0.074}, "W": {"c": 0.091, "perpendicular to c": 0.071}, "O": {"c": 0.097, "perpendicular to c": 0.096}}}, "structure": {"cell": {"a": 5.354, "c": 10.536}, "sites": [["Sr", "2b", 0, 0, 0], ["Hf", "2c", "1/3", "2/3", 0.25], ["W", "2d", "2/3", "1/3", 0.25], ["O", "12i", 0.021, 0.3894, 0.6467]], "relaxed_in": "r²SCAN", "starting_structure": "a calculated one from the Alexandria database"}, "ground_state": {"method": "r²SCAN", "program": "dft", "energy_above_hull_meV_per_atom": 101, "magnetic_order": "none"}, "notes_on_the_results": {"notes": ["The optical frequencies at Γ are without the shift of the longitudinal modes, which takes none above the highest.", "The zone's boundary is listed only where a wave doubles the cell. The softest mode there has 41% of its kinetic energy on Sr, 34% on Hf, 15% on W and 10% on O. Sr moves furthest."]}, "run_times": {"this_property": ["r²SCAN single point (18 atoms, 96 k-points): 14 s on 4 vCPUs (AMD EPYC).", "r²SCAN single point, 47 runs: from 12 s (18 atoms, 96 k-points) to 42 s (36 atoms, 48 k-points) on 16 vCPUs (AMD EPYC), summing to 21 min.", "r²SCAN DFPT permittivity and Born charges with their ground state (18 atoms, 48 k-points, further k-points of its own for the field's response): 19 s on 16 vCPUs (AMD EPYC).", "phonopy, phonon spectrum and thermal properties from given force constants (18 atoms): 5 s on 4 vCPUs (AMD EPYC).", "phonopy, phonon density of states from given force constants (18 atoms): 3 s on 4 vCPUs (AMD EPYC).", "phonopy, phonon dispersion from given force constants (18 atoms): 2 s on 4 vCPUs (AMD EPYC).", "Together these used 5.8 vCPU-hours."]}}